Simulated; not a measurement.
{"formula": "Sr6MnN5", "space_group": "P6_3/mcm", "property": "phonon spectrum", "method": {"name": "harmonic phonons by finite displacements in r²SCAN", "program": "The DFT code for the forces and phonopy 4.13 for the interpolation, with our own scripts for the force constants and sums", "known_error": "In our tests of r²SCAN on magnetic insulators, mostly with a U, the highest optical frequency at Γ, without any longitudinal shift, was typically 1% from the measured one and at worst 35% (17 crystals), and the entropy, which lacks the spins' part, up to 22% too low (4)."}, "notes": ["The force constants are from frozen waves at 6 distinct wavevectors, on a superlattice that is at least 13 Å across.", "Its magnetic state has less symmetry than its space group, as has any distortion that comes with it, which can split modes, and where it makes two kinds of one named point, the softer is listed.", "The LO–TO splitting is from Born charges and ε∞ found by perturbation theory with PBEsol+U, on the crystal as relaxed in PBEsol+U, with a U of 3.9 eV on Mn, so the longitudinal modes and the highest frequency are less sure than the rest.", "The optical frequencies at Γ are without the shift of the longitudinal modes.", "The sums over the modes are given whether or not the crystal survives to each temperature, and leave out anharmonicity, thermal expansion and the spins' part.", "An instability between the calculated wavevectors could be missed, as could a weak one to a uniform strain.", "The Debye temperature is that of a Debye spectrum with the same mean frequency, and can lie far from the usual one, which rests on the sound waves.", "The dispersion's lines are in the reciprocal axes of the conventional cell, and run from Γ up to the wave that doubles the primitive cell. A point with * is interpolated, which is least sure for the lowest branches, and can make a real mode imaginary. At ζ = 0 the longitudinal modes have their shift for that direction. The moments make some equivalent directions unlike. Each line is only one of those, and its indices don't say which.", "The remaining notes are on the crystal's structure and ground state.", "r²SCAN can choose the wrong magnetic order, or give one to a crystal that really has none."], "caution": "The crystal's structure or ground state is in some doubt; see the notes after the results.", "structure": {"cell": {"a": 6.593, "c": 13.14}, "sites": [["Sr", "12k", 0.3943, 0, 0.1202], ["Mn", "2a", 0, 0, 0.25], ["N", "4d", "1/3", "2/3", 0], ["N", "6g", 0.7293, 0, 0.25]], "relaxed_in": "r²SCAN", "starting_structure": "a guess, made by putting other elements into another crystal's structure, and relaxing or resizing it with learned potentials"}, "values": {"has_imaginary_modes": false, "highest_frequency_cm-1": 714, "optical_frequencies_at_gamma_cm-1": [48, 48, 64, 64, 66, 69, 69, 86, 94, 94, 94, 112, 114, 114, 126, 126, 130, 132, 132, 134, 144, 144, 144, 144, 148, 148, 159, 159, 161, 164, 180, 187, 187, 187, 189, 193, 194, 195, 196, 198, 199, 202, 207, 239, 251, 255, 258, 303, 303, 304, 304, 312, 312, 325, 325, 369, 369, 384, 384, 414, 414, 425, 478, 667, 668, 668, 668, 700, 703], "highest_longitudinal_frequency_at_gamma_cm-1": 712, "frequencies_at_zone_boundary_cm-1": {"A": [30, 30, 30, 30, 66, 66, 66, 66, 67, 67, 79, 79, 104, 104, 107, 107, 107, 107, 130, 130, 130, 130, 140, 140, 140, 140, 156, 156, 156, 156, 162, 162, 180, 180, 188, 188, 192, 192, 192, 192, 196, 196, 196, 196, 227, 227, 247, 247, 253, 253, 303, 303, 306, 306, 306, 306, 344, 344, 344, 344, 404, 404, 404, 404, 477, 477, 668, 668, 668, 668, 701, 701], "M": [32, 58, 59, 74, 79, 79, 83, 86, 86, 90, 90, 100, 103, 104, 107, 114, 114, 120, 122, 124, 126, 128, 137, 138, 141, 143, 146, 147, 153, 162, 162, 162, 164, 170, 171, 177, 180, 184, 193, 194, 197, 201, 203, 207, 210, 216, 217, 222, 223, 238, 297, 299, 328, 332, 333, 343, 344, 359, 360, 371, 388, 388, 392, 398, 414, 431, 682, 683, 700, 704, 704, 714], "L": [50, 50, 72, 72, 76, 76, 78, 78, 94, 94, 94, 94, 100, 100, 114, 114, 120, 120, 121, 121, 126, 126, 133, 133, 143, 143, 146, 146, 158, 158, 164, 164, 166, 166, 176, 176, 182, 182, 195, 195, 198, 198, 205, 205, 214, 214, 222, 222, 229, 229, 298, 298, 332, 332, 333, 333, 358, 358, 360, 360, 391, 391, 396, 396, 421, 421, 683, 683, 702, 702, 709, 709]}, "dispersion_cm-1": {"(ζ, 0, 0)": {"ζ = 0": [0, 0, 0, 48, 48, 64, 64, 66, 69, 69, 86, 94, 94, 95, 112, 114, 114, 126, 130, 130, 132, 132, 134, 144, 144, 144, 147, 148, 148, 159, 159, 161, 164, 180, 187, 187, 189, 193, 194, 195, 196, 198, 199, 203, 207, 212, 239, 251, 255, 258, 303, 303, 304, 312, 312, 325, 325, 356, 369, 381, 384, 384, 414, 414, 425, 478, 668, 668, 668, 700, 703, 711], "ζ = 1/4*": [28, 39, 52, 65, 67, 71, 74, 76, 81, 83, 83, 91, 92, 94, 100, 115, 120, 123, 124, 129, 132, 135, 136, 137, 140, 145, 149, 153, 153, 156, 160, 162, 167, 174, 178, 178, 187, 188, 194, 194, 198, 199, 200, 203, 211, 215, 224, 235, 239, 240, 302, 302, 314, 322, 329, 331, 344, 353, 365, 372, 386, 389, 403, 413, 425, 442, 675, 676, 687, 703, 703, 713], "ζ = 1/2": [32, 58, 59, 74, 79, 79, 83, 86, 86, 90, 90, 100, 103, 104, 107, 114, 114, 120, 122, 124, 126, 128, 137, 138, 141, 143, 146, 147, 153, 162, 162, 162, 164, 170, 171, 177, 180, 184, 193, 194, 197, 201, 203, 207, 210, 216, 217, 222, 223, 238, 297, 299, 328, 332, 333, 343, 344, 359, 360, 371, 388, 388, 392, 398, 414, 431, 682, 683, 700, 704, 704, 714]}, "(ζ, ζ, 0)": {"ζ = 0": [0, 0, 0, 48, 48, 64, 64, 66, 69, 69, 86, 94, 94, 95, 112, 114, 114, 126, 130, 130, 132, 132, 134, 144, 144, 144, 147, 148, 148, 159, 159, 161, 164, 180, 187, 187, 189, 193, 194, 195, 196, 198, 199, 203, 207, 212, 239, 251, 255, 258, 303, 303, 304, 312, 312, 325, 325, 356, 369, 381, 384, 384, 414, 414, 425, 478, 668, 668, 668, 700, 703, 711], "ζ = 1/3*": [49, 49, 75, 81, 81, 81, 84, 84, 87, 90, 90, 93, 101, 101, 110, 110, 111, 111, 117, 118, 129, 138, 138, 144, 150, 150, 153, 153, 153, 159, 159, 162, 162, 165, 165, 166, 176, 188, 195, 195, 200, 201, 204, 205, 212, 212, 215, 219, 219, 237, 302, 304, 324, 324, 335, 335, 353, 353, 381, 381, 382, 382, 395, 395, 405, 421, 695, 695, 700, 702, 702, 704], "ζ = 1/2": [32, 58, 59, 74, 79, 79, 83, 86, 86, 90, 90, 100, 103, 104, 107, 114, 114, 120, 122, 124, 126, 128, 137, 138, 141, 143, 146, 147, 153, 162, 162, 162, 164, 170, 171, 177, 180, 184, 193, 194, 197, 201, 203, 207, 210, 216, 217, 222, 223, 238, 297, 299, 328, 332, 333, 343, 344, 359, 360, 371, 388, 388, 392, 398, 414, 431, 682, 683, 700, 704, 704, 714]}, "(0, 0, ζ)": {"ζ = 0": [0, 0, 0, 48, 48, 64, 64, 69, 69, 69, 86, 94, 94, 95, 112, 114, 114, 126, 126, 130, 132, 132, 134, 144, 144, 144, 144, 148, 148, 159, 159, 161, 164, 187, 187, 187, 189, 193, 194, 195, 196, 198, 199, 202, 207, 239, 245, 251, 255, 258, 303, 303, 304, 304, 312, 312, 325, 325, 369, 369, 384, 384, 414, 414, 474, 478, 667, 668, 668, 668, 700, 703], "ζ = 1/4*": [15, 16, 35, 42, 42, 64, 64, 68, 68, 72, 82, 97, 99, 99, 104, 110, 112, 112, 127, 127, 132, 132, 142, 142, 142, 142, 151, 151, 158, 158, 158, 162, 163, 187, 188, 189, 189, 194, 195, 195, 195, 195, 198, 198, 215, 236, 245, 251, 253, 254, 303, 303, 304, 304, 309, 309, 331, 331, 359, 359, 393, 393, 411, 411, 475, 478, 667, 668, 668, 668, 700, 702], "ζ = 1/2": [30, 30, 30, 30, 66, 66, 66, 66, 67, 67, 79, 79, 104, 104, 107, 107, 107, 107, 130, 130, 130, 130, 140, 140, 140, 140, 156, 156, 156, 156, 162, 162, 180, 180, 188, 188, 192, 192, 192, 192, 196, 196, 196, 196, 227, 227, 247, 247, 253, 253, 303, 303, 306, 306, 306, 306, 344, 344, 344, 344, 404, 404, 404, 404, 477, 477, 668, 668, 668, 668, 701, 701]}}, "density_of_states": {"bin_width_cm-1": 40, "percent_of_modes": [1, 9, 15, 17, 16, 10, 1, 4, 8, 6, 4, 0, 0, 0, 0, 0, 1, 7]}, "mean_frequency_cm-1": 237, "mean_frequency_by_element_cm-1": {"Sr": 128, "Mn": 294, "N": 357}, "debye_temperature_of_the_mean_frequency_K": 455, "widest_gap_cm-1": 189, "branch_groups": [{"branches": 50, "range_cm-1": [0, 258], "kinetic_energy_percent": {"Sr": 71, "N": 20}}, {"branches": 16, "range_cm-1": [297, 478], "kinetic_energy_percent": {"N": 94}}, {"branches": 6, "range_cm-1": [667, 714], "kinetic_energy_percent": {"N": 80, "Mn": 20}}], "zero_point_energy_meV_per_atom": 44.1, "vibrational_free_energy_meV_per_atom": {"50 K": 44, "100 K": 40, "200 K": 24, "298 K": -1, "600 K": -120, "1000 K": -336}, "vibrational_entropy_J_per_K_mol_atoms": {"50 K": 2.9, "100 K": 9.5, "200 K": 20.9, "298 K": 29.1, "600 K": 45.3, "1000 K": 57.7}, "isochoric_heat_capacity_J_per_K_mol_atoms": {"50 K": 6.0, "100 K": 13.1, "200 K": 19.3, "298 K": 21.8, "600 K": 24.0, "1000 K": 24.6}, "isochoric_specific_heat_at_298_K_J_per_g_K": 0.402, "mean_on_site_force_constant_N_per_m": {"Sr": 100, "Mn": 423, "N": 129}, "rms_displacement_along_one_axis_at_298_K_Å": {"Sr": 0.097, "Mn": 0.077, "N": 0.102}, "rms_displacement_along_one_axis_at_0_K_Å": {"Sr": 0.043, "Mn": 0.04, "N": 0.066}, "rms_displacement_by_axis_at_298_K_Å": {"Sr": {"c": 0.097, "perpendicular to c": 0.098}, "Mn": {"c": 0.083, "perpendicular to c": 0.073}, "N": {"c": 0.118, "perpendicular to c": 0.094}}}, "ground_state": {"method": "r²SCAN", "program": "dft", "energy_above_hull_meV_per_atom": 11, "magnetic_order": "antiferromagnetic"}, "notes_on_the_results": {"notes": ["The zone's boundary is listed only where a wave doubles the cell. The softest mode there has 85% of its kinetic energy on Sr, and moves the atoms mostly perpendicular to c.", "The forces are those of its calculated antiferromagnetic order at 0 K.", "The remaining notes are on the crystal's structure and ground state.", "Without a U, the gap in r²SCAN of a compound with moments on an open d shell can be several times too narrow."]}, "run_times": {"this_property": ["r²SCAN single point, 95 runs (spin-polarised): from 44 s (48 atoms, 32 k-points) to 7.2 min (96 atoms, 16 k-points) on 16 vCPUs, summing to 3.4 h.", "PBEsol+U single point (48 atoms, 12 k-points, spin-polarised): 43 s on 4 vCPUs (AMD EPYC).", "PBEsol+U single point (48 atoms, 54 k-points, spin-polarised): 28 s on 16 vCPUs (AMD EPYC).", "PBEsol+U relaxation (48 atoms, 12 k-points, spin-polarised, 5 steps): 25 s on 16 vCPUs (AMD EPYC).", "PBEsol+U single point with band energies, 2 runs (48 atoms, 54 k-points, spin-polarised): 44 s (bands at 13 k-points) and 83 s (bands at 40 k-points) on 16 vCPUs (AMD EPYC).", "PBEsol+U DFPT permittivity and Born charges with their ground state (48 atoms, 45 k-points, further k-points of its own for the field's response, spin-polarised): 3.0 min on 16 vCPUs (AMD EPYC).", "phonopy, phonon spectrum and thermal properties from given force constants (24 atoms): 6 s on 4 vCPUs (AMD EPYC).", "phonopy, phonon density of states from given force constants (24 atoms): 3 s on 4 vCPUs (AMD EPYC).", "phonopy, phonon dispersion from given force constants (24 atoms): 2 s on 4 vCPUs (AMD EPYC).", "Together these used 56 vCPU-hours."]}}